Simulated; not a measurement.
{"formula": "Zn2ScO2(PO4)", "space_group": "C2/c", "property": "effective masses", "method": {"name": "r²SCAN without spin–orbit coupling or phonons, as the bare bands' conductivity masses, averaged over each edge's carriers at 300 K", "program": "The DFT code and BoltzTraP2 26.3.1", "known_error": "In our tests against HSE06 with spin–orbit coupling, r²SCAN's mean masses were 8% off for the electrons of 12 semiconductors and 13% off for the holes of nine, which were mostly too light."}, "notes": ["A carrier's mass is the harmonic mean over directions.", "The distance to the next band is the least at one k-point, among the states within 0.1 eV of the edge.", "The remaining notes are on the crystal's structure and ground state.", "The gap in r²SCAN is typically 20 to 30% too narrow, by our tests."], "caution": "The crystal's structure or ground state is in some doubt; see the notes after the results.", "values": {"electron_mass_mₑ": 0.47, "electron_masses_by_direction_mₑ": {"at 12° from [101]": 0.45, "at 22° from [10−1]": 0.46, "along b": 0.51}, "electron_density_of_states_mass_mₑ": 0.46, "effective_density_of_conduction_states_at_300_K_per_cm3": 7.9e+18, "conduction_bottom_at": "Γ", "distance_to_the_next_conduction_band_eV": 1.08, "hole_mass_mₑ": 1.7, "hole_masses_by_direction_mₑ": {"normal to the ab plane": 0.77, "along b": 3.6, "along a": 6.0}, "hole_density_of_states_mass_mₑ": 2.6, "effective_density_of_valence_states_at_300_K_per_cm3": 1.1e+20, "valence_top_at": "Γ", "distance_to_the_next_valence_band_eV": 0.14}, "structure": {"cell": {"a": 12.086, "b": 6.051, "c": 6.545, "beta": 105.5}, "sites": [["Zn", "8f", 0.2383, 0.0975, 0.1521], ["Sc", "4e", 0, 0.8465, 0.25], ["P", "4e", 0, 0.3499, 0.25], ["O", "8f", 0.0123, 0.1895, 0.0756], ["O", "8f", 0.1008, 0.507, 0.323], ["O", "8f", 0.183, 0.0966, 0.8336]], "relaxed_in": "r²SCAN", "starting_structure": "a calculated one from the Alexandria database"}, "ground_state": {"method": "r²SCAN", "program": "dft", "energy_above_hull_meV_per_atom": 71, "magnetic_order": "none"}, "notes_on_the_results": {"notes": ["The remaining notes are on the crystal's structure and ground state.", "The crystal's relaxation moved far from the starting structure."]}, "run_times": {"this_property": ["r²SCAN single point with band energies, 5 runs (20 atoms, 48 k-points): from 9 s (bands at 82 k-points) to 18 s (bands at 320 k-points) on 16 vCPUs (AMD EPYC), summing to 74 s.", "BoltzTraP2, band interpolation and Boltzmann transport (20 atoms, 4 bands, 396 irreducible k-points): 9 s on 4 vCPUs (AMD EPYC).", "Together these used 20 vCPU-minutes."]}}